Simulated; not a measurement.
{"formula": "CePt", "space_group": "Cmcm", "property": "relaxed structure and ground state", "method": {"name": "PBE", "program": "dft", "in_general": "The crystal is relaxed with density functional theory in a plane-wave PAW code, using PBE, a GGA functional, with spin. DFT starts from a learned potential's guess (PET-MAD or PET-OMat) where that lies near the starting structure, and from the starting structure too where the guess goes far. A few collinear magnetic orders are tried wherever a moment survives, and the relaxation keeps the starting symmetry unless such an order lowers it. All this is at 0 K, for perfectly ordered crystals, without zero-point energy, spin–orbit coupling, a Hubbard U or long-range dispersion forces."}, "notes": ["Ce's 4f electrons are in the valence. Functionals often place such levels poorly, and we haven't tested PBE on them."], "caution": "Some of these results are doubtful; see the notes after them.", "values": {"volume_Å3_per_atom": 23.69, "density_g_per_cm3": 11.75, "formation_energy_eV_per_atom": -1.064, "band_gap_eV": 0.0, "magnetic_order": "ferromagnetic", "net_spin_moment_μB_per_formula_unit": 0.58, "largest_atomic_spin_moment_μB": 0.51}, "structure": {"cell": {"a": 3.861, "b": 11.135, "c": 4.408}, "sites": [["Ce", "4c", 0, 0.1367, 0.25], ["Pt", "4c", 0, 0.4055, 0.25]], "relaxed_in": "PBE", "starting_structure": "a measured one from the Crystallography Open Database", "before_relaxation": {"space_group": "Cmcm", "cell": {"a": 3.884, "b": 10.845, "c": 4.516}, "sites": [["Ce", "4c", 0, 0.1362, 0.25], ["Pt", "4c", 0, 0.414, 0.25]]}}, "measured": ["Measured at an unlisted temperature: a = 3.884 Å, b = 10.845 Å and c = 4.516 Å (Blanco et al., Journal of Magnetism and Magnetic Materials 108, 51, 1992; COD 1539783). The relaxed volume is 0.4% smaller. In the measured cell, the relaxed fractional coordinates put every atom within 0.10 Å of its measured place. One Pt atom's 2 nearest Pt in the measured crystal lie at a mean of 2.93 Å, and in the relaxed one the same atoms lie at a mean of 3.05 Å. Either the calculation or the measurement may be at fault, since published coordinates are often much less sure than the cell."], "notes_on_the_results": {"notes": ["Relaxed CePt: space group Cmcm, 4 atoms in the primitive cell, 23.69 Å³ per atom, 11.75 g/cm³", "Neighbours: Ce has 7 Pt (4 at 2.97, 1 at 2.99 and 2 at 3.22 Å) and 8 Ce (2 at 3.76, 2 at 3.86 and 4 at 3.87 Å). Pt has 7 Ce (4 at 2.97, 1 at 2.99 and 2 at 3.22 Å) and 2 Pt at 3.05 Å.", "Formation energy: −1.064 eV per atom, from fcc Ce (space group Fm-3m) and fcc Pt (space group Fm-3m).", "Magnetism: undecided, since the lowest states are too close to rank with confidence. One has opposed spins and no net moment, and the results here are for another, which is ferromagnetic, with a net moment of 0.58 μB per formula unit (μ₀M = 0.143 T). The moments within atomic spheres, whose radii are about 0.4 of each atom's shortest bond and so grow with it, are Ce 0.51 μB. DFT often gives a metal weak moments that the real one lacks, so these may not be real.", "This is the lowest state found from ten collinear starts. On the structure relaxed from parallel spins, rougher runs with fewer k-points give the states these energies in meV per Ce, by the share of Ce–Ce pairs that are opposed: parallel, 0; all at 3.76 Å, none at 3.87 Å and all at 5.89 Å, +2.3; half at 3.76 Å, 1/3 at 3.87 Å and none at 5.89 Å (0.4 μB on Ce), +6.1; half at 3.76 Å, 1/3 at 3.87 Å and all at 5.89 Å (0.4 μB on Ce), +6.2. With the full k-points, and relaxed only where that promised a gain, the best other state lies 2.6 meV per Ce higher. The list leaves out further states, from +7.3 up.", "Band gap (PBE): none, so it is a metal. The density of states at the Fermi level, averaged over about 0.1 eV, is 2.79 per eV per atom. Its spin polarisation is 58%, in favour of the majority spin."]}, "run_times": {"this_calculation": ["PBE single point, 14 runs: from 4 s (4 atoms, 320 k-points, light settings) to 2.6 min (8 atoms, 160 k-points, spin-polarised, light settings) on 4 vCPUs, summing to 12 min.", "PBE single point, 3 runs (8 atoms, spin-polarised): from 28 s (192 k-points, light settings) to 1.7 min (1,080 k-points) on 16 vCPUs, summing to 2.9 min.", "PBE relaxation (4 atoms, 400 k-points, spin-polarised, 7 steps): 98 s on 4 vCPUs (AMD EPYC).", "PBE relaxation, 2 runs (4 atoms, 2,160 k-points, spin-polarised): 1.8 min (4 steps) and 3.1 min (6 steps) on 16 vCPUs (Intel Xeon).", "PBE single point with band energies, 2 runs (4 atoms, 2,160 k-points, bands at 358 k-points, spin-polarised): 68 to 85 s each on 16 vCPUs (AMD EPYC).", "Together these used 3.7 vCPU-hours."]}}